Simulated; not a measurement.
{"material": "amorphous SiO₂/largely crystalline HfO₂ with an oxide layer of 50% Ac and 50% Ce, at 3.6×10¹⁴ cations/cm²", "family": "thinner and thicker dipole layers between amorphous silica and largely crystalline hafnia", "design": {"dopant": "Ce", "codopant": "Ac", "share": 50, "cations": 4}, "added_cations_1e14_per_cm2": {"Ac": 1.81, "Ce": 1.81}, "method": "Learned potentials made this structure. NEP89 quenched the two films, and PET-MAD relaxed them, and then, with every mass set to 25 u, melted the middle of the stack at 5000 K, held it at 3200 K for 4.5 ps, cooled it to 1400 K in 9 ps and then to 100 K, and relaxed it. r²SCAN at 500 eV (PAW, Γ point, dipole correction) then relaxed it for up to 12 steps, towards 0.12 eV/Å. Atoms tagged 0 stayed where the potentials put them, and those tagged 2 moved as one body. The undoped stacks' and crystalline oxides' values were calculated beforehand in the DFT code, with the same PAW files. A threshold shift is the vacuum step of a blank, which is the same stack with a layer of HfO₂, less this stack's. The blank's layer has as many cations as this one. What HSE06 adds to the blank is taken from a blank with eight. No cell was tested for whether bonds still join the silica to the hafnia.", "check_against_measurements": "At this dose the method failed its check. With La, Al and Y, mean shifts from the blank were 0.165 V off, where predicting no shift gives 0.166, though the three came out in the measured order. From the stack with no layer, which wasn't the check's zero, they were 0.05 V off. The measured values were interpolated or scaled from other doses, and the other elements and quantities are unchecked at this one. No measured shift was compared for Ac. No measured shift was compared for Ce.", "limits": "There is no silicon channel, gate metal or fixed charge, and the layer was put at the interface by hand. The potentials have no explicit long-range electrostatics. PET-MAD's energies favour large dipoles more than r²SCAN's do, so it probably exaggerates differences between layers. The slab's free faces can set its gap. The melt's height is fixed by an assumed volume for each oxide, which the added thickness mostly repeats.", "note": "This is one small glass. Its step scatters from glass to glass by 0.6 to 1.2 V, depending on the layer, so only the mean of many is a prediction. A state's shares are as the DFT code divides it among the atoms, and another division would give other shares.", "zero_of_the_shifts": "The blank only adds HfO₂ to HfO₂, which should shift nothing, yet its vacuum step lies 0.21 ± 0.05 V from that of the stack with no layer, for an unknown cause. So the zero of these shifts is unsure by about that much, and those from the blank were mostly more negative than the measured ones.", "threshold_shift_of_all_cells_V": {"mean": -0.385, "standard_error": 0.079, "cells": 124, "mean_from_the_stack_with_no_layer": -0.179}, "r2SCAN": {"vacuum_step_hafnia_less_silica_eV": -0.287, "slab_gap_eV": 0.925, "highest_filled_state_shares": {"O": 0.94, "Si": 0.0, "Hf": 0.04, "Ac": 0.02, "Ce": 0.0}, "lowest_empty_state_shares": {"O": 0.03, "Si": 0.0, "Hf": 0.0, "Ac": 0.0, "Ce": 0.97}, "threshold_shift_V": -1.326, "largest_force_left_eV_per_angstrom": 0.1, "dopants": {"Ac": {"effective_coordination_number": 6.22, "oxygen_bond_angstrom": 2.582, "share_of_its_oxygens_on_Si": 0.27, "share_of_its_oxygens_on_Hf": 0.87}, "Ce": {"effective_coordination_number": 3.16, "oxygen_bond_angstrom": 2.039, "share_of_its_oxygens_on_Si": 0.57, "share_of_its_oxygens_on_Hf": 0.43}}, "Si_O_Si_bridges": 43, "oxygens_on_one_Si": 10, "O_O_bonds": 0}, "structure_from_the_learned_potentials": {"cell_angstrom": [10.5, 10.5, 28.0], "elements": "O O O O O O Si O O O O Si O Si O O O O O O Si Si O O O Si O O Si Si O O Si O O O Si Si O O O Si O Si O Si O O O O O Si Si Si O O Si Si O Si O Si O Si O O O Si O O O Si O Hf Hf O O Hf O Hf Hf O O Hf O O Hf O O O O O Hf Hf Hf O O O O O O Hf O Hf O O O Hf O Hf O Hf Hf Hf O O Hf O O O O O O Hf O O O O O O O O Hf O O O Hf Hf O O Hf Hf O O Ac O O Ce O O Ce O O Ac O", "tags": "01110010100100101010101110010100001011001011010001100111001001001101110112221122112222222111111122212222122211122111112121111222112112212122211111111111111", "positions_angstrom": [[5.513, 0.102, 5.479], [9.534, 0.588, 9.632], [0.019, 6.018, 12.348], [6.185, 7.358, 10.514], [1.048, 9.253, 6.242], [4.401, 6.578, 8.367], [4.35, 3.622, 9.606], [0.268, 1.223, 5.438], [6.0, 1.774, 12.93], [9.171, 1.807, 7.424], [7.974, 6.078, 5.309], [4.65, 2.241, 12.239], [6.774, 4.021, 6.288], [9.333, 6.546, 8.051], [8.647, 9.833, 11.754], [2.059, 8.61, 8.556], [1.584, 1.439, 15.724], [5.366, 3.629, 8.369], [9.338, 6.35, 9.626], [2.837, 3.448, 8.929], [5.093, 7.713, 9.355], [8.251, 4.642, 6.088], [4.194, 4.949, 10.543], [7.985, 6.594, 12.288], [6.871, 4.422, 10.453], [6.03, 10.327, 8.493], [4.247, 4.987, 6.325], [6.786, 0.194, 9.914], [10.263, 1.562, 8.576], [2.353, 8.697, 10.139], [8.074, 7.434, 7.496], [4.642, 2.486, 6.07], [9.298, 1.867, 5.804], [9.106, 3.44, 5.366], [3.555, 1.048, 12.562], [2.879, 0.58, 5.978], [8.26, 0.47, 10.668], [1.408, 6.072, 11.559], [4.71, 0.629, 7.952], [7.489, 8.835, 5.383], [4.204, 3.693, 12.848], [4.408, 0.924, 6.362], [1.535, 7.502, 10.849], [2.068, 0.881, 11.904], [7.22, 0.104, 7.439], [4.15, 5.158, 12.157], [5.75, 8.758, 8.256], [9.016, 5.047, 7.477], [2.831, 7.26, 6.422], [1.787, 2.234, 11.053], [1.996, 10.085, 10.922], [1.318, 0.357, 6.358], [1.547, 7.996, 7.148], [1.585, 3.371, 9.934], [2.707, 5.836, 12.498], [1.256, 4.819, 10.535], [7.268, 7.373, 6.063], [4.265, 6.544, 6.745], [6.459, 8.461, 13.146], [5.257, 3.793, 6.757], [1.049, 0.831, 7.895], [6.439, 7.193, 12.135], [5.643, 7.14, 6.103], [7.098, 10.354, 5.827], [4.679, 2.391, 10.613], [3.948, 8.453, 10.257], [0.276, 7.023, 7.431], [0.457, 1.041, 14.648], [5.342, 6.105, 12.664], [0.164, 3.003, 9.208], [8.124, 0.929, 5.166], [9.128, 5.768, 13.14], [1.72, 2.015, 18.484], [0.386, 1.894, 22.404], [0.387, 7.149, 22.402], [5.639, 3.047, 22.825], [8.531, 7.088, 18.36], [3.134, 1.758, 17.07], [9.14, 8.298, 22.827], [9.137, 9.734, 21.298], [1.407, 7.126, 19.136], [8.768, 9.823, 19.031], [2.131, 8.296, 22.828], [7.386, 7.15, 22.407], [7.386, 0.644, 20.817], [3.886, 0.644, 20.815], [2.137, 4.483, 21.305], [5.637, 8.298, 22.834], [9.137, 5.856, 22.775], [5.97, 7.172, 18.715], [9.714, 2.094, 17.745], [3.294, 10.25, 17.168], [7.279, 8.678, 17.945], [4.097, 5.292, 18.377], [6.873, 1.184, 18.68], [8.133, 5.184, 16.659], [7.39, 3.371, 21.011], [3.886, 5.896, 20.82], [0.39, 5.887, 20.822], [8.318, 8.332, 16.123], [0.388, 3.361, 21.013], [3.886, 7.146, 22.406], [5.634, 0.606, 22.772], [2.135, 9.731, 21.297], [7.187, 0.204, 17.057], [0.386, 8.611, 21.004], [2.139, 5.854, 22.777], [5.638, 4.487, 21.301], [4.555, 1.918, 15.508], [4.185, 8.863, 18.276], [10.349, 10.095, 15.076], [5.636, 9.735, 21.303], [9.14, 4.485, 21.304], [7.243, 5.501, 18.55], [9.171, 4.478, 19.228], [7.32, 3.015, 17.748], [7.919, 2.249, 13.419], [5.776, 9.852, 19.165], [2.134, 3.043, 22.833], [5.102, 1.849, 18.061], [3.887, 3.369, 21.016], [9.739, 2.192, 14.68], [2.091, 9.061, 19.231], [8.897, 3.297, 16.374], [9.386, 6.55, 14.508], [9.135, 0.604, 22.771], [3.887, 8.618, 21.018], [0.386, 0.637, 20.819], [8.736, 4.212, 12.978], [1.99, 4.962, 19.128], [7.385, 5.897, 20.823], [3.586, 3.785, 17.171], [9.434, 6.676, 16.558], [9.137, 3.046, 22.83], [5.635, 5.856, 22.775], [5.634, 4.442, 19.308], [7.387, 1.9, 22.4], [0.428, 3.585, 18.575], [7.386, 8.618, 21.016], [2.135, 0.602, 22.769], [3.886, 1.896, 22.401], [5.653, 3.293, 16.554], [3.178, 7.071, 18.129], [0.495, 7.556, 17.525], [0.287, 10.399, 17.817], [5.6, 5.258, 16.977], [0.984, 0.861, 13.097], [8.676, 4.389, 10.397], [7.774, 0.359, 14.194], [0.06, 4.494, 16.828], [8.697, 9.034, 13.789], [5.437, 8.71, 16.742], [8.296, 1.953, 11.398], [5.518, 10.313, 15.016], [7.188, 3.09, 15.128]]}, "structure_after_r2SCAN": {"cell_angstrom": [10.5, 10.5, 28.0], "elements": "O O O O O O Si O O O O Si O Si O O O O O O Si Si O O O Si O O Si Si O O Si O O O Si Si O O O Si O Si O Si O O O O O Si Si Si O O Si Si O Si O Si O Si O O O Si O O O Si O Hf Hf O O Hf O Hf Hf O O Hf O O Hf O O O O O Hf Hf Hf O O O O O O Hf O Hf O O O Hf O Hf O Hf Hf Hf O O Hf O O O O O O Hf O O O O O O O O Hf O O O Hf Hf O O Hf Hf O O Ac O O Ce O O Ce O O Ac O", "tags": "01110010100100101010101110010100001011001011010001100111001001001101110112221122112222222111111122212222122211122111112121111222112112212122211111111111111", "positions_angstrom": [[5.513, 0.102, 5.479], [9.538, 0.592, 9.625], [-0.052, 5.95, 12.27], [6.13, 7.296, 10.479], [1.048, 9.253, 6.242], [4.401, 6.578, 8.367], [4.341, 3.612, 9.6], [0.268, 1.223, 5.438], [5.858, 1.668, 12.818], [9.171, 1.807, 7.424], [7.974, 6.078, 5.309], [4.505, 2.194, 12.203], [6.774, 4.021, 6.288], [9.333, 6.546, 8.051], [8.611, 9.793, 11.696], [2.059, 8.61, 8.556], [1.338, 1.482, 15.587], [5.366, 3.629, 8.369], [9.32, 6.342, 9.623], [2.837, 3.448, 8.929], [5.059, 7.728, 9.346], [8.251, 4.642, 6.088], [4.181, 4.937, 10.533], [7.921, 6.553, 12.205], [6.864, 4.352, 10.408], [6.03, 10.327, 8.493], [4.247, 4.987, 6.325], [6.773, 0.197, 9.901], [10.263, 1.562, 8.576], [2.321, 8.715, 10.139], [8.074, 7.434, 7.496], [4.642, 2.486, 6.07], [9.298, 1.867, 5.804], [9.106, 3.44, 5.366], [3.39, 1.029, 12.527], [2.879, 0.58, 5.978], [8.248, 0.455, 10.647], [1.354, 6.078, 11.521], [4.71, 0.629, 7.952], [7.489, 8.835, 5.383], [4.1, 3.653, 12.817], [4.408, 0.924, 6.362], [1.496, 7.538, 10.875], [1.916, 0.899, 11.846], [7.22, 0.104, 7.439], [4.082, 5.124, 12.144], [5.75, 8.758, 8.256], [9.016, 5.047, 7.477], [2.831, 7.26, 6.422], [1.686, 2.284, 11.031], [1.905, 10.118, 10.847], [1.318, 0.357, 6.358], [1.547, 7.996, 7.148], [1.558, 3.406, 9.892], [2.642, 5.816, 12.468], [1.242, 4.875, 10.437], [7.268, 7.373, 6.063], [4.265, 6.544, 6.745], [6.37, 8.415, 13.059], [5.257, 3.793, 6.757], [1.049, 0.831, 7.895], [6.376, 7.128, 12.09], [5.643, 7.14, 6.103], [7.098, 10.354, 5.827], [4.594, 2.356, 10.584], [3.921, 8.479, 10.255], [0.276, 7.023, 7.431], [0.241, 1.045, 14.524], [5.291, 6.049, 12.656], [0.151, 3.029, 9.149], [8.124, 0.929, 5.166], [9.054, 5.738, 13.07], [1.424, 1.972, 18.323], [0.039, 1.851, 22.201], [0.039, 7.106, 22.2], [5.292, 3.004, 22.623], [8.172, 7.034, 18.19], [2.878, 1.714, 16.941], [8.793, 8.256, 22.624], [8.79, 9.691, 21.096], [1.118, 7.081, 18.988], [8.383, 9.82, 18.837], [1.784, 8.254, 22.626], [7.039, 7.108, 22.205], [7.038, 0.602, 20.615], [3.538, 0.602, 20.613], [1.789, 4.44, 21.103], [5.29, 8.256, 22.632], [8.79, 5.814, 22.573], [5.602, 7.1, 18.528], [9.409, 2.054, 17.591], [3.01, 10.195, 16.95], [6.938, 8.615, 17.762], [3.788, 5.276, 18.162], [6.609, 1.106, 18.479], [7.807, 5.151, 16.459], [7.042, 3.328, 20.808], [3.539, 5.853, 20.618], [0.042, 5.845, 20.62], [8.077, 8.288, 15.95], [0.041, 3.319, 20.811], [3.538, 7.104, 22.204], [5.286, 0.564, 22.57], [1.788, 9.689, 21.094], [6.86, 0.136, 16.835], [0.039, 8.569, 20.801], [1.792, 5.812, 22.574], [5.291, 4.445, 21.099], [4.257, 1.891, 15.326], [3.865, 8.809, 18.062], [10.171, 10.081, 14.956], [5.289, 9.692, 21.1], [8.793, 4.442, 21.102], [6.903, 5.43, 18.36], [8.835, 4.429, 19.024], [7.011, 2.975, 17.575], [7.742, 2.197, 13.335], [5.456, 9.795, 18.956], [1.787, 3.001, 22.631], [4.821, 1.776, 17.867], [3.54, 3.327, 20.814], [9.507, 2.156, 14.557], [1.774, 9.027, 19.043], [8.599, 3.271, 16.244], [9.306, 6.552, 14.413], [8.788, 0.561, 22.568], [3.54, 8.576, 20.815], [0.038, 0.595, 20.616], [8.639, 4.194, 12.91], [1.664, 4.925, 18.936], [7.038, 5.854, 20.62], [3.298, 3.735, 17.004], [9.157, 6.586, 16.457], [8.79, 3.004, 22.628], [5.287, 5.814, 22.572], [5.288, 4.383, 19.106], [7.04, 1.858, 22.197], [0.128, 3.527, 18.424], [7.038, 8.576, 20.814], [1.788, 0.559, 22.567], [3.538, 1.854, 22.199], [5.348, 3.243, 16.37], [2.835, 7.035, 17.91], [0.162, 7.522, 17.424], [0.006, 10.348, 17.676], [5.296, 5.212, 16.774], [0.781, 0.85, 12.98], [8.658, 4.378, 10.387], [7.614, 0.31, 14.085], [-0.259, 4.49, 16.684], [8.543, 8.998, 13.768], [5.147, 8.62, 16.551], [8.25, 1.941, 11.347], [5.246, 10.259, 14.853], [6.933, 3.054, 14.964]]}, "run_times": ["melt and quench of 2 cells with the learned potential PET-MAD, 64 runs (155 atoms): 1,849 to 4,348 s each on 4 vCPUs (AMD EPYC, Intel Xeon).", "r²SCAN relaxation, 128 runs (155 atoms): 403 to 8,822 s each on 16 vCPUs (AMD EPYC, Intel Xeon).", "HSE06 single point, 4 runs (155 atoms): 722 to 1,228 s each on 16 vCPUs (AMD EPYC, Intel Xeon)."]}